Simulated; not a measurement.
{"formula": "La3Ni2As2N3", "space_group": "I4/mmm", "property": "surface energy and work function", "of": {"face": "(1 0 1)", "terminations": ["La, with N at 0.45 Å and La at 0.90 Å beneath it as cut", "Ni, with As at 0.21 Å beneath it as cut"]}, "method": {"name": "r²SCAN on a slab", "program": "dft", "known_error": "In our r²SCAN tests, work functions were 0.2 eV too low on average and up to 0.7 (37 faces of 16 crystals), and five elements' mean surface energies within 21% of measurement; compounds' are untested."}, "notes": ["The slab has no spin, so any moment that Ni would take up at the face is left out.", "The surface stress is rough: in our test on one face of a metal, it went from 0.8 to 1.9 N/m with the mesh and the thickness.", "The cut breaks 16.1 La–La (3.78 to 3.86 Å), 13.8 La–N (2.73 to 2.74 Å), 9.2 La–As (3.20 Å), 4.6 Ni–As (2.30 Å) and 4.6 Ni–Ni (2.73 Å) bonds per nm², for the two new faces together.", "The slab's two sides differ, so its energy and stress are their means, and any pair of numbers is in the order of the terminations.", "The slab is bare and stoichiometric. A learned potential (PET-OMat) chose its cut and starting positions, from which r²SCAN relaxed it, with its middle held. A reconstruction may have been missed, and no other thickness was tried."], "structure": {"cell": {"a": 3.858, "c": 22.185}, "sites": [["La", "2a", 0, 0, 0], ["La", "4e", 0, 0, 0.3822], ["Ni", "4d", 0, 0.5, 0.25], ["As", "4e", 0, 0, 0.1936], ["N", "2b", 0, 0, 0.5], ["N", "4e", 0, 0, 0.1086]], "relaxed_in": "r²SCAN", "starting_structure": "a guess, made by putting other elements into another crystal's structure, and relaxing or resizing it with learned potentials", "slab": {"atoms": 30, "thickness_A": 11.4, "surface_cell": {"a": 3.86, "b": 11.42, "gamma": 99.7}}}, "values": {"mean_surface_energy_J_per_m2": 1.25, "work_function_eV": [2.27, 3.41], "mean_tensile_surface_stress_averaged_over_directions_N_per_m": -0.1, "outer_atoms_move_out_from_slab_middle_A": [{"La": -0.21}, {"Ni": -0.3}]}, "ground_state": {"method": "r²SCAN", "program": "dft", "energy_above_hull_meV_per_atom": 0, "magnetic_order": "none"}, "notes_on_the_results": {"notes": ["Another cut of this face gives 1.24 J/m², as the mean of its two sides."]}, "run_times": {"this_property": ["The learned potential PET-OMat, first guess at the structure, which DFT may not use (10 atoms): 8 s on 4 vCPUs (AMD EPYC).", "The learned potential PET-OMat, screening and relaxations of candidate slabs, 3 runs (at most 112 atoms): from 28 s (1 face) to 3.9 min (14 faces) on 16 vCPUs, summing to 5.6 min.", "r²SCAN relaxation in a fixed cell, 4 runs (cell with vacuum): from 10 s (10 atoms, 100 k-points, 5 steps) to 2.3 min (30 atoms, 40 k-points, 7 steps) on 16 vCPUs (Intel Xeon), summing to 6.2 min.", "r²SCAN single point, 6 runs: from 43 s (10 atoms, 1,176 k-points) to 1.8 min (30 atoms, 70 k-points, cell with vacuum) on 16 vCPUs, summing to 6.5 min.", "r²SCAN single point (10 atoms, 196 k-points, cell with vacuum): 69 s on 4 vCPUs (Intel Xeon).", "Together these used 5.0 vCPU-hours.", "These runs were for 4 cuts of its faces together."]}}